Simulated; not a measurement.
{"formula": "La4Y5Sc2", "space_group": "C2/m", "property": "relaxed structure and formation energy", "method": {"name": "r²SCAN", "program": "dft", "known_error": "On alloys and other crystals with few anions or none in our tests, it missed measured formation enthalpies by 0.05 eV per atom and volumes by 1.5% on average. Its competing phases and elements may have used any of our builds. Put on one zero, their energies agreed within 0.13 meV per atom in nine of ten, but about one magnetic run in fifty ended in another state."}, "notes": ["A learned potential took the relaxation's first steps, and DFT finished it. No distortion of lower symmetry was looked for, except any that an order of spins or orbitals brings, so the crystal may be unstable against one.", "The hull is built from a list of measured and predicted phases of these elements, in the same method. Most of those were relaxed by a learned potential and then loosely by DFT, which in a few left the potential's cell as it was.", "In our tests the cohesive energies of 22 transition metals missed by 0.4 eV per atom on average, and a compound carries its elements' errors in proportion.", "The states at the Fermi level are averaged over about 0.1 eV.", "A label such as La1 counts that element's sites, in the structure's order.", "The formation energy is relative to double hcp La, hcp Y (ferromagnetic in r²SCAN, unlike the real metal; the moments lower that metal by about 40 meV per Y atom) and hcp Sc (ferromagnetic in r²SCAN, unlike the real metal; the moments lower that metal by about 40 meV per Sc atom).", "Our list of phases has no other structure of this formula, so none was compared."], "caution": "Some of these results are doubtful; see the notes after them.", "values": {"formation_energy_eV_per_atom": 0.085, "energy_above_hull_meV_per_atom": 85, "cohesive_energy_eV_per_atom": 3.95, "band_gap_eV": 0.0, "states_at_fermi_level_per_eV_per_atom": 1.45, "unenhanced_sommerfeld_coefficient_mJ_per_K2_per_mol_of_atoms": 3.42, "density_g_per_cm3": 4.9, "volume_Å3_per_atom": 33.55, "magnetic_order": "antiferromagnetic", "kind_of_order_is_decided_in_this_method": true, "net_moment_μB_per_formula_unit": 0.0, "dimensions_of_bonding": 3, "is_polar": false, "nearest_neighbours_Å": {"Sc–Sc": 3.1, "Y–Sc": 3.27, "La–Sc": 3.37}, "neighbours": {"La1": "1 Sc at 3.53 Å, 8 Y at 3.57 to 3.87 Å and 4 La (2 at 3.78 and 2 at 4.12 Å)", "La2": "4 Sc (2 at 3.37 and 2 at 3.88 Å), 3 La (1 at 3.41 and 2 at 3.78 Å) and 6 Y at 3.67 to 3.80 Å", "Y1": "2 Sc at 3.27 Å, 6 La (2 at 3.58 and 4 at 3.74 Å) and 4 Y at 3.92 Å", "Y2": "1 Sc at 3.34 Å, 5 Y (2 at 3.35, 1 at 3.64 and 2 at 3.73 Å) and 5 La at 3.57 to 3.87 Å", "Y3": "2 Sc at 3.44 Å, 5 Y (1 at 3.64, 2 at 3.73 and 2 at 3.92 Å) and 6 La at 3.66 to 3.80 Å", "Sc": "1 Sc at 3.10 Å, 4 Y (1 at 3.27, 1 at 3.34 and 2 at 3.44 Å) and 5 La (2 at 3.37, 1 at 3.53 and 2 at 3.88 Å)"}, "lowest_mixture_of_other_formulas": [{"formula": "Y", "share_of_atoms": 0.455}, {"formula": "La", "share_of_atoms": 0.364}, {"formula": "Sc", "share_of_atoms": 0.182}], "energy_above_that_mixture_meV_per_atom": 85}, "structure": {"cell": {"a": 18.935, "b": 5.607, "c": 6.972, "beta": 94.19}, "sites": [["La", "4i", 0.1806, 0, 0.8781], ["La", "4i", 0.4403, 0, 0.3043], ["Y", "2a", 0, 0, 0], ["Y", "4i", 0.2494, 0, 0.3687], ["Y", "4i", 0.3695, 0, 0.8004], ["Sc", "4i", 0.0767, 0, 0.4359]], "relaxed_in": "r²SCAN", "before_relaxation": {"source": "a calculated one from the Alexandria database", "space_group": "C2/m", "cell": {"a": 18.674, "b": 5.474, "c": 7.09, "beta": 95.93}, "sites": [["La", "4i", 0.1815, 0, 0.8776], ["La", "4i", 0.441, 0, 0.3006], ["Y", "2a", 0, 0, 0], ["Y", "4i", 0.2501, 0, 0.3681], ["Y", "4i", 0.3706, 0, 0.8019], ["Sc", "4i", 0.0759, 0, 0.4355]]}}, "notes_on_the_results": {"notes": ["DFT often gives a metal weak moments that the real one lacks, so this one's may not be real."]}, "run_times": {"relaxation_and_ground_state": ["The learned potential PET-MAD, first guess at the structure, which DFT may not use (11 atoms): 14 s on 4 vCPUs (Intel Xeon).", "r²SCAN single point, 4 runs (11 atoms): from 13 s (100 k-points, light settings) to 57 s (30 k-points, spin-polarised) on 4 vCPUs (AMD EPYC), summing to 1.8 min.", "r²SCAN single point, 14 runs: from 12 s (11 atoms, 100 k-points, spin-polarised, light settings) to 88 s (11 atoms, 240 k-points, spin-polarised) on 16 vCPUs, summing to 8.5 min.", "r²SCAN relaxation, 3 runs (11 atoms, spin-polarised): from 68 s (120 k-points, 7 steps) to 2.9 min (240 k-points, 6 steps) on 16 vCPUs (AMD EPYC), summing to 5.6 min.", "r²SCAN single point with band energies (11 atoms, 240 k-points, bands at 197 k-points, spin-polarised): 2.0 min on 16 vCPUs (AMD EPYC).", "Together these used 4.4 vCPU-hours."]}}